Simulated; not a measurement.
{"formula": "TiCoPtZn", "space_group": "F-43m", "property": "magnetocrystalline anisotropy and orbital moments", "method": {"name": "r²SCAN with spin–orbit coupling, in the projected form, by second variation, summed by tetrahedra", "program": "dft", "known_error": "On 20 ferromagnetic metals in our tests, given their measured structures and orders, it had the measured easy direction for 16 and the anisotropy constant within a factor of two for 10, but another order can reverse its sign. r²SCAN has no unique form for spins that can tilt. On 60 random magnets with small cells, in the DFT code but with smearing, older PAW data and coarser k-meshes, the spin–orbit part in its multicollinear form, which we trust less, differed from the projected form's by a median of 21%, and had the other sign for 6. In the projected form, second variation came within 10% of self-consistent runs for 56 of the 58 of those that had both."}, "notes": ["With so heavy an element, second variation can be a third off a self-consistent result.", "The anisotropy is for 0 K, and includes the dipolar energy. We haven't tested the orbital moments against measurements.", "The remaining notes are on the crystal's structure and ground state.", "r²SCAN can give a metal moments that are too large, or that the real one lacks, and can choose the wrong order."], "caution": "The crystal's structure or ground state is in some doubt; see the notes after the results.", "values": {"anisotropy_constant_MJ_per_m3": -1.64, "anisotropy_energy_meV_per_magnetic_atom": -0.56, "easy_plane_at_right_angles_to": "c", "direction_is_clear_of_the_k_point_error": true, "orbital_moments_μB": {"spins along c": {"Co": 0.038, "Pt": 0.027}, "spins along a": {"Co": 0.04, "Pt": 0.009}}}, "structure": {"cell": {"a": 6.035}, "sites": [["Ti", "4a", 0, 0, 0], ["Co", "4c", 0.25, 0.25, 0.25], ["Pt", "4d", 0.75, 0.75, 0.75], ["Zn", "4b", 0.5, 0.5, 0.5]], "relaxed_in": "r²SCAN", "starting_structure": "a calculated one from the Alexandria database"}, "ground_state": {"method": "r²SCAN", "program": "dft", "energy_above_hull_meV_per_atom": 0, "magnetic_order": "antiferromagnetic"}, "notes_on_the_results": {"notes": ["In the calculated order, spins are opposed in 2/3 of the Co–Co pairs at 4.27 Å and in none at 6.03 Å. The real crystal's pattern can be another.", "Spin–orbit coupling is added to the collinear state by second variation. In r²SCAN the spin moments within atomic spheres are Co ±1.60, Pt ±0.07 μB.", "The spins lie in the plane at right angles to c. Along c they cost 0.56 meV per magnetic atom more, so K = −1.64 MJ/m³, to within about 0.09 from the k-points and how they are summed.", "In meV per magnetic atom, the energy along a less that along c is made of −0.56 from spin–orbit coupling in second variation with smearing, +0.00 from removing the smearing and −0.01 from the dipolar fields between the atoms (without a sample's shape). Half the change in each element's spin–orbit energy is Ti −0.05, Co −0.06, Pt −0.44, Zn +0.03. That splits what two elements cause together equally between them, and would add up to the first part if second order were exact.", "Orbital moments are means over a site's atoms, projected on orthogonalised (Löwdin) atomic orbitals, in second variation, and positive where parallel to the atom's spin.", "The dipolar part is summed over the spin density of the run without spin–orbit coupling. It leaves out each atom's field on itself, taking an atom to be all the points that lie nearest to it.", "In its projected form, r²SCAN sees the spin density only along the direction that is being tested, so a tilt of the spins away from that direction has no exchange field.", "The finest k-mesh has 3,456 points. The directions' energies are summed on it by tetrahedra, which have no smearing but converge more slowly with the k-mesh. The density, the spin and orbital moments and the elements' shares have a Gaussian smearing of 0.1 eV. The PAW data and the cutoff, of 627 eV, are the defaults of the DFT code.", "The remaining notes are on the crystal's structure and ground state.", "The crystal's relaxation moved far from the starting structure.", "The crystal's relaxation began in space group I-4m2 with 4 atoms in the primitive cell, and ended within 0.03 Å of the higher symmetry of space group F-43m."]}, "run_times": {"this_property": ["r²SCAN single point (8 atoms, 432 k-points, spin-polarised): 44 s on 4 vCPUs (Intel Xeon).", "NumPy and SciPy, dipolar sum over the spin density: 5 s on 4 vCPUs (Intel Xeon).", "r²SCAN single point with force-theorem magnetic anisotropy, continued from the converged state (8 atoms, 432 k-points, 3,456-point k-mesh for the non-self-consistent bands, spin-polarised): 6.9 min on 4 vCPUs (Intel Xeon).", "Together these used 31 vCPU-minutes."]}}